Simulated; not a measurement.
{"formula": "Li2NiPdCd2In2", "space_group": "P-4m2", "property": "Bader charges", "method": {"name": "r²SCAN, with Bader's analysis of the density", "program": "our DFT code", "known_error": "In our tests on over 100 crystals, our DFT code's and VASP's mean charges of an element differed by 0.01 e in the median, and by about 0.3 e at most, in perchlorates, where our DFT code's match a calculation with all the electrons."}, "notes": ["A Bader charge is not an oxidation state: in a salt it's usually smaller, and in an alloy it also counts how the atoms share the space.", "Our own script averages the atoms' charges, and gives any maximum of the density on a bond between two like atoms of a non-metal or metalloid to those atoms.", "Electrons between the atoms, as in an electride, count as an atom's unless the density has a maximum there."], "structure": {"cell": {"a": 4.517, "c": 6.476}, "sites": [["Li", "1a", 0, 0, 0], ["Li", "1c", 0.5, 0.5, 0.5], ["Ni", "1b", 0.5, 0.5, 0], ["Pd", "1d", 0, 0, 0.5], ["Cd", "2g", 0, 0.5, 0.2396], ["In", "2g", 0, 0.5, 0.7599]], "relaxed_in": "r²SCAN", "starting_structure": "a calculated one from the Open Quantum Materials Database"}, "values": {"mean_charges_e": {"Li": 0.85, "Ni": -0.54, "Pd": -0.89, "Cd": -0.1, "In": -0.04}, "mean_basin_volumes_Å3": {"Li": 3.4, "Ni": 16.6, "Pd": 21.8, "Cd": 20.9, "In": 22.5}}, "ground_state": {"method": "r²SCAN", "program": "our DFT code", "energy_above_hull_meV_per_atom": 14, "magnetic_order": "none"}, "run_times": {"this_property": ["Our DFT code, r²SCAN single point with Bader charges (8 atoms, 640 k-points): 45 s on 4 vCPUs (Intel Xeon)."]}}